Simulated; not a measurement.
{"title": "H₂O(g) → OH* + H*, at two bonded surface atoms (bare Al and bare Sb) on AlSb(110)", "sort": "dissociative adsorption", "process": "epitaxy on AlSb from the vapour, or its doping, pretreatment or contamination", "equation": "H₂O(g) → OH* + H*", "surface": "AlSb(110): unreconstructed, and the face of cleavage rather than the usual one of growth. It is clean. The site is two bonded surface atoms (Al and Sb), which are bare. In the equation, * marks a group on the surface.", "molecules": ["water"], "series": [{"series": "dissociative adsorption, as the crystal changes (reaction: H₂O(g) → OH* + H*; face: (110); cover of the other sites: none; site: two bonded surface atoms)", "what_changes": "the crystal", "here": "AlSb, at two bonded surface atoms (bare Al and bare Sb)"}, {"series": "dissociative adsorption, as the reaction changes (crystal: AlSb; face: (110); cover of the other sites: none; at two bonded surface atoms (bare Al and bare Sb))", "what_changes": "the reaction", "here": "H₂O(g) → OH* + H*"}], "method": {"slab": "The slab has 5 atomic layers, and was built at the bulk's r²SCAN+rVV10 lattice constants. Its lowest layer is held, as is the underside's ending of H. The top's reconstruction and cover were chosen, and weren't tested against others. For this record DFT relaxed all but the 24 held atoms of the slab's 72 (Al₃₀Sb₃₀H₁₂), in a periodic cell of 13.06 by 12.32 Å at 90° (1.61 nm²) that is 25 Å high.", "dft": "Plane-wave PAW DFT in our DFT code, with a cutoff of 540 eV (around which the plane waves fade out), a 2×2 mesh of k-points shifted from Γ by 0.5 and 0.5 of a step, Gaussian smearing of 0.02 eV and a dipole correction. Each gas is one molecule in a box, at the same cutoff. Structures were converged on r²SCAN+rVV10's own forces, to 0.03 eV/Å unless a doubt says otherwise, by our optimiser, in which a learned potential only chooses the next point. Each energy is then a single point with a search for lower electronic states, magnetic ones included. The values in HSE06-D3(BJ), rev-vdW-DF2, RPBE and ωB97M-V are such single points on r²SCAN+rVV10's structures, and not those methods' own minima or saddles. RPBE has no dispersion term, so can put a state that dispersion binds, as it does a large adsorbed molecule, far too high.", "search": "Paths were searched with the potential PET-MAD (PET-MAD-S 1.6, learned from r²SCAN without spin), with D3(BJ) added. From 2 choices of reacting atoms it relaxed 96 poses with the bonds half made, tried to climb from 14 of them to saddles, and drove the bonds from 10 other starts, and found 7 paths, repeats included. The choices were of these sorts: OH goes to the Al atom and H to the Sb atom; OH goes to the Sb atom and H to the Al atom. 2 of the lowest paths were then tried in DFT. The record gives one that runs downhill from the gas if there is one, and otherwise the lowest, preferring those without side reactions. Each saddle has a negative curvature in DFT, and was followed down on both sides. A lower path, or another reaction altogether, may exist. Any barrier between the gas and the path's start wasn't searched for in DFT. For the product, DFT also began from a like step's form, with this step's elements put in and relaxed on a learned potential.", "zero_point_terms": "They are harmonic, from the vibrations of 9 atoms at and around the reacting bonds, with all the others held. Each is for r²SCAN+rVV10's own states, and needn't suit a method whose value is between others.", "warnings": "The optimiser's points go through the program's interface for dynamics, which can warn of a trajectory's energy whenever the search jumps to an unrelated structure. A real change of electronic state at a given structure shows against its single point, and is then listed as a doubt."}, "known_errors": ["This sort of step missed our check against measurements. Against 3 measured activation energies of hydrides' and HCl's sticking on Si(001) and Ge(001), with zero-point terms added and the lowest of our mechanisms for each, r²SCAN+rVV10 was off by 0.33 eV on average (98% of their mean size), and too low in each. On the same structures the error was 0.26 eV (77%) in HSE06-D3(BJ), 0.21 eV (62%) in rev-vdW-DF2, 0.19 eV (57%) in RPBE. An apparent activation energy of sticking is only a rough measure of the saddle's energy from the gas.", "In 94 random steps of this kind, a second search with two to four times the tries found a path more than 0.1 eV lower, or one with no barrier, in 6, where barriers averaged 1.0 eV. Six slower ones hadn't ended, and neither search can find a mechanism that wasn't among its routes.", "On our structures, mostly of non-metals, VASP's single points repeated 133 of r²SCAN+rVV10's barriers to 0.008 eV on average (1% of their mean size), and 159 reaction energies to 0.012 eV (1%). A finer k-mesh moved such values by under 0.01 eV on average (under 1%), and by 0.17 eV at most.", "Energies are electronic ones, extrapolated to no smearing, with no zero-point, thermal or entropy terms and no spin–orbit coupling. They hold for this slab and coverage, and the slab's size wasn't varied for this case."], "reacting_bonds": {"site_and_mechanism": "OH goes to the Al atom and H to the Sb atom", "bonds_to_form": ["O73–Al8", "H74–Sb4"], "bonds_to_break": ["O73–H74"]}, "outcome": "One saddle was found on the path.", "values": [{"quantity": "barrier", "definition": "The energy of the saddle less that of the adsorbed complex. The path itself starts 0.10 eV above the latter, and no barrier between those two was calculated.", "eV": {"r²SCAN+rVV10": 1.12, "HSE06-D3(BJ)": 1.24, "rev-vdW-DF2": 1.02, "RPBE": 1.02, "ωB97M-V": 1.33}, "agreement": "The slab's 4 methods with dispersion span 0.31 eV, or 28% of r²SCAN+rVV10's value.", "zero_point_term_to_add_eV": {"r²SCAN+rVV10": -0.19}}, {"quantity": "saddle's energy from the gas", "definition": "The energy of the saddle less that of the reactants apart. It's negative where the saddle lies below the gas's level.", "eV": {"r²SCAN+rVV10": -0.13, "HSE06-D3(BJ)": 0.05, "rev-vdW-DF2": -0.05, "RPBE": 0.31, "ωB97M-V": 0.1}, "agreement": "The slab's 4 methods with dispersion disagree on the sign, and span 0.23 eV, or 177% of r²SCAN+rVV10's value. RPBE, without dispersion, has the opposite sign to r²SCAN+rVV10.", "zero_point_term_to_add_eV": {"r²SCAN+rVV10": -0.09}}, {"quantity": "reverse barrier", "definition": "The energy of the saddle less that of the path's end.", "eV": {"r²SCAN+rVV10": 0.83, "HSE06-D3(BJ)": 0.88, "rev-vdW-DF2": 0.81, "RPBE": 0.8, "ωB97M-V": 1.04}, "agreement": "The slab's 4 methods with dispersion span 0.23 eV, or 28% of r²SCAN+rVV10's value.", "zero_point_term_to_add_eV": {"r²SCAN+rVV10": -0.04}}, {"quantity": "adsorption energy", "definition": "The energy of the adsorbed complex less that of the reactants apart. It's negative where the gas binds, before it reacts. Only places near the reacting sites were searched.", "eV": {"r²SCAN+rVV10": -1.25, "HSE06-D3(BJ)": -1.19, "rev-vdW-DF2": -1.07, "RPBE": -0.7, "ωB97M-V": -1.23}, "agreement": "The slab's 4 methods with dispersion agree on the sign, and span 0.18 eV, or 14% of r²SCAN+rVV10's value. RPBE, without dispersion, has the same sign as r²SCAN+rVV10.", "zero_point_term_to_add_eV": {"r²SCAN+rVV10": 0.1}}, {"quantity": "reaction energy", "definition": "The energy of the path's end less that of the reactants apart. It's negative where the step releases energy. The product is the minimum in which this path ends, and may not be the lowest.", "eV": {"r²SCAN+rVV10": -0.96, "HSE06-D3(BJ)": -0.83, "rev-vdW-DF2": -0.86, "RPBE": -0.48, "ωB97M-V": -0.94}, "agreement": "The slab's 4 methods with dispersion agree on the sign, and span 0.13 eV, or 14% of r²SCAN+rVV10's value. RPBE, without dispersion, has the same sign as r²SCAN+rVV10.", "zero_point_term_to_add_eV": {"r²SCAN+rVV10": -0.05}}, {"quantity": "reaction energy to the lowest product found", "definition": "The same equation's energy, to the lowest product found, which DFT relaxed from a form that this or a like step had reached. This case's series take this value. Its route or site, before it relaxed: OH goes to the Al atom and H to the Sb atom. In it Sb4 is bonded to H74, Al7, Al16 and Al8; Al8 is bonded to O73, Sb5, Sb20 and Sb4; O73 is bonded to H75 and Al8; H74 is bonded to Sb4.", "eV": {"r²SCAN+rVV10": -1.26, "HSE06-D3(BJ)": -1.16, "rev-vdW-DF2": -1.11, "RPBE": -0.76, "ωB97M-V": -1.27}, "agreement": "The slab's 4 methods with dispersion agree on the sign, and span 0.16 eV, or 13% of r²SCAN+rVV10's value. RPBE, without dispersion, has the same sign as r²SCAN+rVV10."}], "rate_constants": {"about": "log₁₀ of rates in s⁻¹ over one saddle at one site, by harmonic transition-state theory. Each takes its method's energies, and r²SCAN+rVV10's quantum vibrations of the atoms that the zero-point terms cover, with those under 50 cm⁻¹ raised to that. The spread is that of the methods with dispersion. It isn't the whole error, since tunnelling, other paths, anharmonic motion and the other atoms' entropy are left out. None is given where a barrier is too low for the theory, or from a molecule that the method binds by under 3kT. They haven't been checked against measurements, and aren't rates of growth or etching.", "tables": [{"of": "From the gas over the saddle. It's for a free site and an ideal gas at 1 Torr, and holds while adsorbed molecules mostly desorb again. None is given where they would mostly fill the site.", "rates": [{"celsius": 400, "log10_per_second": {"r²SCAN+rVV10": 4.1, "HSE06-D3(BJ)": 2.8, "rev-vdW-DF2": 3.6, "RPBE": 0.8, "ωB97M-V": 2.4}, "spread_in_decades": 1.7}, {"celsius": 550, "log10_per_second": {"r²SCAN+rVV10": 3.9, "HSE06-D3(BJ)": 2.8, "rev-vdW-DF2": 3.4, "RPBE": 1.2, "ωB97M-V": 2.5}, "spread_in_decades": 1.4}, {"celsius": 700, "log10_per_second": {"r²SCAN+rVV10": 3.8, "HSE06-D3(BJ)": 2.8, "rev-vdW-DF2": 3.4, "RPBE": 1.5, "ωB97M-V": 2.6}, "spread_in_decades": 1.2}]}, {"of": "From the adsorbed complex over the saddle. The molecule can desorb instead, so this doesn't rank gases by how readily they react.", "rates": [{"celsius": 400, "log10_per_second": {"r²SCAN+rVV10": 5.9, "HSE06-D3(BJ)": 5.0, "rev-vdW-DF2": 6.7, "RPBE": 6.7, "ωB97M-V": 4.4}, "spread_in_decades": 2.3}, {"celsius": 550, "log10_per_second": {"r²SCAN+rVV10": 7.3, "HSE06-D3(BJ)": 6.5, "rev-vdW-DF2": 7.9, "RPBE": 7.9, "ωB97M-V": 6.0}, "spread_in_decades": 1.9}, {"celsius": 700, "log10_per_second": {"r²SCAN+rVV10": 8.2, "HSE06-D3(BJ)": 7.6, "rev-vdW-DF2": 8.7, "RPBE": 8.7, "ωB97M-V": 7.1}, "spread_in_decades": 1.6}]}, {"of": "Backwards from the path's end over the saddle.", "rates": [{"celsius": 400, "log10_per_second": {"r²SCAN+rVV10": 6.4, "HSE06-D3(BJ)": 6.1, "rev-vdW-DF2": 6.6, "RPBE": 6.7, "ωB97M-V": 4.9}, "spread_in_decades": 1.7}, {"celsius": 550, "log10_per_second": {"r²SCAN+rVV10": 7.5, "HSE06-D3(BJ)": 7.3, "rev-vdW-DF2": 7.7, "RPBE": 7.7, "ωB97M-V": 6.3}, "spread_in_decades": 1.4}, {"celsius": 700, "log10_per_second": {"r²SCAN+rVV10": 8.3, "HSE06-D3(BJ)": 8.1, "rev-vdW-DF2": 8.4, "RPBE": 8.5, "ωB97M-V": 7.2}, "spread_in_decades": 1.2}]}]}, "states": {"about": "All of these are r²SCAN+rVV10's, unless a key names another method. An atom's number is its place in the cell, and a bonded neighbour is any atom within about 1.3 times the sum of the covalent radii, which at a saddle can be a mere contact. Energies count from the surface before the step, with any arriving gas far away. An imaginary wavenumber is from DFT's curvature along a direction that the optimiser's model gave, so its size is a lower limit. Stiff vibrations are the harmonic ones above 1300 cm⁻¹, of the atoms around the reacting bonds alone. A slab's gap and edges are those of the whole thin slab at its k-points, surface states and underside included, so they aren't the material's own. Those points omit Γ, so they can overstate even the slab's gap, and serve only to compare states. Where a molecule has no bound empty level, its LUMO is a state of its box. The dipole is the whole cell's, and is positive where its positive end is on top.", "in_order": [{"state": "the surface before the step", "is": "a minimum", "bonded_neighbours_Å": {"Sb4": "Al7 2.64, Al8 2.64, Al16 2.68", "Al8": "Sb20 2.63, Sb5 2.64, Sb4 2.64"}, "bader_charges_e": {"Sb4": -1.59, "Al8": 1.65}, "gap_eV": {"r²SCAN+rVV10": 1.44, "HSE06-D3(BJ)": 1.76}, "band_edges_from_the_vacuum_eV": {"r²SCAN+rVV10": {"highest_filled": -5.35, "lowest_empty": -3.91}, "HSE06-D3(BJ)": {"highest_filled": -5.51, "lowest_empty": -3.74}}, "dipole_e_Å": 0.14}, {"state": "the arriving gas", "is": "a molecule of H₂O", "lengths_Å": {"O73–H74": 0.96}, "stiff_vibrations_per_cm": [1642, 3812, 3915], "bonded_neighbours_Å": {"O73": "H74 0.96, H75 0.96", "H74": "O73 0.96"}, "bader_charges_e": {"O73": -1.14, "H74": 0.57}, "homo_lumo_gap_eV": {"r²SCAN+rVV10": 7.22, "HSE06-D3(BJ)": 7.97}}, {"state": "the adsorbed complex", "is": "a minimum off the path, the lowest that was found with the gas whole, which may lie at another site", "energy_eV": -1.25, "lengths_Å": {"O73–H74": 0.98, "O73–Al8": 1.97, "H75–Al8": 2.54}, "stiff_vibrations_per_cm": [1626, 3494, 3532], "bonded_neighbours_Å": {"Al8": "O73 1.97, Sb20 2.65, Sb4 2.68, Sb5 2.68", "O73": "H74 0.98, H75 0.98, Al8 1.97", "H74": "O73 0.98", "H75": "O73 0.98"}, "bader_charges_e": {"Al8": 1.92, "O73": -1.32, "H74": 0.61, "H75": 0.61, "sum over the atoms from the gas": -0.1}, "gap_eV": {"r²SCAN+rVV10": 1.47, "HSE06-D3(BJ)": 1.8}, "dipole_e_Å": 0.28}, {"state": "the path's start", "is": "a minimum", "energy_eV": -1.15, "lengths_Å": {"O73–Al8": 1.97, "H74–Sb4": 3.53, "O73–H74": 0.97}}, {"state": "the saddle", "is": "a saddle", "energy_eV": -0.13, "lengths_Å": {"O73–Al8": 1.79, "H74–Sb4": 1.93, "O73–H74": 1.43}, "angles_deg": {"H74–O73–Al8": 72, "O73–H74–Sb4": 162}, "imaginary_wavenumber_per_cm": 887, "stiff_vibrations_per_cm": [3704], "bonded_neighbours_Å": {"Sb4": "H74 1.93, Al7 2.65, Al16 2.69, Al8 3.05", "Al8": "O73 1.79, H74 1.92, Sb5 2.64, Sb20 2.64, Sb4 3.05", "O73": "H75 0.97, Al8 1.79", "H74": "Al8 1.92, Sb4 1.93"}, "bader_charges_e": {"Sb4": -1.12, "Al8": 2.0, "O73": -1.34, "H74": -0.03, "sum over the atoms from the gas": -0.77}, "gap_eV": {"r²SCAN+rVV10": 1.51, "HSE06-D3(BJ)": 1.84}, "dipole_e_Å": 0.09}, {"state": "the path's end", "is": "a minimum", "energy_eV": -0.96, "lengths_Å": {"O73–Al8": 1.7, "H74–Sb4": 1.77, "O73–H74": 2.87}, "stiff_vibrations_per_cm": [1672, 3853], "bonded_neighbours_Å": {"Sb4": "H74 1.77, Al7 2.65, Al16 2.70, Al8 3.32", "Al8": "O73 1.70, H74 1.90, Sb5 2.64, Sb20 2.65, Sb4 3.32", "O73": "H75 0.96, Al8 1.70", "H74": "Sb4 1.77, Al8 1.90"}, "bader_charges_e": {"Sb4": -0.7, "Al8": 2.13, "O73": -1.45, "H74": -0.51, "sum over the atoms from the gas": -1.38}, "gap_eV": {"r²SCAN+rVV10": 1.52, "HSE06-D3(BJ)": 1.85}, "dipole_e_Å": 0.02, "other_bonds_since_the_reactants": "Al8–H74 formed, and Sb4–Al8 parted"}]}, "structures": {"about": "Positions in Å of the reacting groups and the atoms that hold them, with the vacuum along +z. The slab is periodic in its plane, so two bonded atoms may be printed a cell apart. The minima and saddles are r²SCAN+rVV10's.", "the path's start": "Sb4 2.17 4.35 16.35; Sb5 6.47 4.41 16.38; Al7 -0.02 5.59 15.59; Al8 4.30 5.90 15.86; Al16 2.17 3.04 14.03; Sb20 4.36 7.63 13.85; O73 4.12 7.24 17.29; H74 3.76 6.95 18.13; H75 3.66 8.08 17.05", "the saddle": "Sb4 2.05 4.25 16.42; Sb5 6.48 4.31 16.39; Al7 -0.11 5.55 15.60; Al8 4.50 5.98 15.92; Al16 2.21 3.09 13.99; Sb20 4.35 7.61 13.85; O73 3.87 6.85 17.36; H74 2.88 5.90 16.95; H75 3.52 7.75 17.27", "the path's end": "Sb4 2.07 4.31 16.32; Sb5 6.51 4.32 16.40; Al7 -0.13 5.59 15.56; Al8 4.75 6.26 16.10; Al16 2.13 2.99 13.96; Sb20 4.40 7.66 13.87; O73 4.44 7.09 17.55; H74 3.08 5.54 15.54; H75 3.94 7.91 17.60"}, "run_times": ["relaxations with the learned potential PET-MAD and D3(BJ) (72 atoms): 22 s on 8 vCPUs (AMD EPYC).", "search for the step's paths with the learned potential PET-MAD and D3(BJ) (75 atoms): 1,895 s on 16 vCPUs (AMD EPYC).", "r²SCAN+rVV10 relaxation in our DFT code, with the learned potential PET-MAD choosing the steps, 4 runs (72 to 75 atoms): 41 to 165 s each on 16 vCPUs (AMD EPYC, AMD EPYC 9755, Intel Xeon).", "r²SCAN+rVV10 single point in our DFT code, with a search for lower electronic states, 7 runs (72 to 75 atoms): 78 to 241 s each on 16 vCPUs (AMD EPYC, AMD EPYC 9755, Intel Xeon).", "r²SCAN+rVV10 relaxation of a molecule in our DFT code, with the learned potential PET-MAD choosing the steps (3 atoms): 17 s on 8 vCPUs (AMD EPYC).", "r²SCAN+rVV10 single point of a molecule in our DFT code, with a search for lower electronic states (3 atoms): 13 s on 8 vCPUs (AMD EPYC).", "r²SCAN+rVV10 search for saddles and their ends in our DFT code, with the learned potential PET-MAD choosing the steps (75 atoms): 1,350 s on 16 vCPUs (Intel Xeon).", "rev-vdW-DF2 single point in our DFT code, with a search for lower electronic states, 2 runs (72 to 75 atoms): 126 to 167 s each on 16 vCPUs (AMD EPYC 9755, Intel Xeon).", "RPBE single point in our DFT code, with a search for lower electronic states, 2 runs (72 to 75 atoms): 58 to 110 s each on 16 vCPUs (AMD EPYC, AMD EPYC 9755).", "HSE06-D3(BJ) single point in our DFT code, with a search for lower electronic states, 2 runs (72 to 75 atoms): 21 s each on one H100.", "ωB97M-V single point in our DFT code, with a search for lower electronic states, 2 runs (72 to 75 atoms): 63 to 65 s each on one H100.", "rev-vdW-DF2 single point of a molecule in our DFT code, with a search for lower electronic states (3 atoms): 9 s on 8 vCPUs (AMD EPYC).", "RPBE single point of a molecule in our DFT code, with a search for lower electronic states (3 atoms): 5 s on 8 vCPUs (AMD EPYC).", "HSE06-D3(BJ) single point of a molecule in our DFT code, with a search for lower electronic states (3 atoms): 10 s on 8 vCPUs (AMD EPYC).", "ωB97M-V single point of a molecule in our DFT code, with a search for lower electronic states (3 atoms): 30 s on 8 vCPUs (AMD EPYC).", "rev-vdW-DF2 single points on 3 structures in our DFT code, with a search for lower electronic states (75 atoms): 206 s on 16 vCPUs (AMD EPYC).", "RPBE single points on 3 structures in our DFT code, with a search for lower electronic states (75 atoms): 301 s on 16 vCPUs (AMD EPYC).", "HSE06-D3(BJ) single points on 3 structures in our DFT code, with a search for lower electronic states (75 atoms): 64 s on one H100.", "ωB97M-V single points on 3 structures in our DFT code, with a search for lower electronic states (75 atoms): 193 s on one H100.", "r²SCAN+rVV10 force constants by finite differences in our DFT code, 4 runs (72 to 75 atoms): 413 to 1,611 s each on 16 vCPUs (AMD EPYC, Intel Xeon).", "r²SCAN+rVV10 force constants by finite differences in our DFT code (3 atoms): 33 s on 8 vCPUs (AMD EPYC)."]}